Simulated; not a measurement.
{"formula": "Rb2KCdF5", "space_group": "Immm", "property": "Bader charges", "method": {"name": "r²SCAN, with Bader's analysis of the density", "program": "our DFT code", "known_error": "In our tests on over 100 crystals, our DFT code's and VASP's mean charges of an element differed by 0.01 e in the median, and by about 0.3 e at most, in perchlorates, where our DFT code's match a calculation with all the electrons."}, "notes": ["A Bader charge is not an oxidation state: in a salt it's usually smaller, and in an alloy it also counts how the atoms share the space.", "Our own script averages the atoms' charges, and gives any maximum of the density on a bond between two like atoms of a non-metal or metalloid to those atoms.", "The remaining notes are on the crystal's structure and ground state.", "The gap of a halide in r²SCAN is typically 25 to 35% too narrow, by our tests."], "values": {"mean_charges_e": {"Rb": 0.89, "K": 0.92, "Cd": 1.46, "F": -0.83}, "mean_basin_volumes_Å3": {"Rb": 25.6, "K": 22.8, "Cd": 13.6, "F": 17.2}}, "structure": {"cell": {"a": 4.321, "b": 6.271, "c": 13.225}, "sites": [["Rb", "4i", 0, 0, 0.2885], ["K", "2b", 0, 0.5, 0.5], ["Cd", "2d", 0.5, 0, 0.5], ["F", "2c", 0.5, 0.5, 0], ["F", "8l", 0, 0.253, 0.1217]], "relaxed_in": "r²SCAN", "starting_structure": "a calculated one from the Alexandria database"}, "ground_state": {"method": "r²SCAN", "program": "our DFT code", "energy_above_hull_meV_per_atom": 55, "magnetic_order": "none"}, "notes_on_the_results": {"notes": ["The basins leave out 3% of the cell, where the density is under 0.001 electrons per bohr³."]}, "run_times": {"this_property": ["Our DFT code, r²SCAN single point with Bader charges (9 atoms, 192 k-points): 19 s on 4 vCPUs (Intel Xeon)."]}}